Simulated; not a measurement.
{"formula": "KSi2P3", "space_group": "C2/c", "property": "point defect", "of": {"defect": "interstitial P"}, "method": {"name": "r²SCAN supercell at one k-point, searched from several starting structures in PBEsol, corrected for its size, and set against HSE06's band edges", "program": "VASP 6.6.1, with our DFT code for the band edges and the permittivity, and pydefect 0.10.1 for the correction", "known_error": "This sort of defect wasn't checked systematically, but donors' levels deeper than 0.1 eV were 0.4 eV from measured ones on average, and anion vacancies' 0.6 eV; formation energies were 0.5 eV off for Schottky and Frenkel pairs, nearly all in halides, and a like calculation of neutral oxygen vacancies was 0.8 eV off."}, "notes": ["Charges from +1 to −3 were calculated, in a supercell of 96 atoms whose images lie 10.2 Å apart. There, at one mean-value k-point, away from Γ, VASP relaxed 15 defect structures with PBEsol, and then, with r²SCAN, the best at each charge that the defect held. A relaxation stops, often at its first step in the second functional, once it is predicted to gain under 4 meV more in the first or 8 meV in the second, and that gain is counted. One that runs out of steps may have up to 50 meV left. The size correction (after Kumagai and Oba) uses a static permittivity of 8.9 to 11.3 by axis.", "The remaining notes are on the crystal's structure and ground state.", "The gap in r²SCAN is typically 20 to 30% too narrow, by our tests."], "structure": {"cell": {"a": 10.17, "b": 10.169, "c": 21.15, "beta": 96.91}, "sites": [["K", "8f", 0.0791, 0.1877, 0.0678], ["K", "8f", 0.1703, 0.4371, 0.432], ["Si", "4e", 0, 0.0605, 0.25], ["Si", "4e", 0, 0.5643, 0.25], ["Si", "8f", 0.0311, 0.1876, 0.874], ["Si", "8f", 0.2191, 0.4376, 0.6265], ["Si", "8f", 0.2481, 0.1876, 0.75], ["P", "8f", 0.0786, 0.3129, 0.5637], ["P", "8f", 0.1019, 0.4306, 0.185], ["P", "8f", 0.1155, 0.0554, 0.6838], ["P", "8f", 0.1345, 0.1942, 0.3151], ["P", "8f", 0.1487, 0.3197, 0.8162], ["P", "8f", 0.1719, 0.0624, 0.9364]], "relaxed_in": "r²SCAN", "starting_structure": "a measured one from the Crystallography Open Database"}, "values": {"host_band_gap_eV": 1.68, "stable_charges": [1, 0, -1], "transition_levels": [{"charges": "+1/0", "above_valence_band_eV": 1.48, "below_conduction_band_eV": 0.2}, {"charges": "0/-1", "above_valence_band_eV": 1.57, "below_conduction_band_eV": 0.11}], "formation_energy_with_fermi_level_at_valence_band_top_eV": {"+1": 0.56, "0": 2.04, "-1": 3.61}, "formation_energy_with_fermi_level_in_mid_gap_eV": 1.41, "growth_for_these_energies": {"favours_the_defect": "most", "chemical_potentials_from_elements_at_0_K_eV": {"P": -0.04}, "in_equilibrium_with": ["solid KP₁₅ from the Materials Project", "solid SiP₂ from the Materials Project"]}, "opposite_growth": {"chemical_potentials_from_elements_at_0_K_eV": {"P": -0.56}, "in_equilibrium_with": ["elemental Si", "solid K₂SiP₂ from the Materials Project"], "adds_to_formation_energy_eV": 0.53}, "unpaired_electrons": {"+1": 0, "0": 1, "-1": 0}, "capture_of_a_carrier": {"charge_before": 0, "captures": "hole", "zero_phonon_line_eV": 1.48, "relaxation_energy_eV": 1.08, "mean_phonon_energy_meV": null, "huang_rhys_factor": null, "classical_barrier_to_nonradiative_capture_eV": null, "emission_peak_if_radiative_eV": null, "emission_width_at_300_K_eV": null}}, "ground_state": {"method": "r²SCAN", "program": "our DFT code", "energy_above_hull_meV_per_atom": 0, "magnetic_order": "none"}, "notes_on_the_results": {"notes": ["Aligned by the mean electrostatic potential, HSE06's valence-band top lies 0.31 eV below r²SCAN's, and its conduction-band bottom 0.13 eV above r²SCAN's, whose gap is 1.24 eV with the supercell's settings. Unless it is said below, a deep level stays put while those edges move, so its depth changes by that edge's shift.", "At a charge of −1, it has 1 P at 2.11 Å. At a charge of 0, with one unpaired electron and 64% of the atoms' spin on one P, it has 1 P at 2.17 Å. At a charge of +1, it has 2 P at 2.12 Å.", "From its element at 0 K, whatever else that would form, it costs 0.04 eV less.", "At a charge of 0 the defect can capture a hole from the valence-band top, which frees 1.48 eV. The atoms then rearrange, by 29.3 amu^½ Å in mass-weighted distance, and give 1.08 eV to phonons, so the emission peaks at 0.40 eV. An atom moves by 1.5 Å or more, so that distance is too long if a like site lies nearer. By the forces that set off that motion, the phonons' mean energy is 12 meV, and so the Huang–Rhys factor is 88. That makes the band 0.27 eV wide at half its height in the cold, and 0.56 eV at 300 K. The two states' parabolas cross 0.04 eV up, which is the classical barrier to capture without light. Any error in HSE06's gap passes into these energies. One pair of parabolas doesn't describe so long a move, so the phonons' energy, the Huang–Rhys factor and the barrier can't be trusted. By these energies so much of what the capture frees goes to phonons that it would hardly give light, so its peak and width are only for information. In our tests in GaN, this method's emission peaks were 0.15 to 0.9 eV too low.", "The level (0/−1) lies inside r²SCAN's own conduction band, and would leave the gap if it moved with that edge to HSE06's. The level (0/−1) lies so near the conduction-band bottom that the charge −1 may not be stable. The charge 0 is stable by only 0.05 eV, which is within this method's error, so it may not be stable at all. Each charge's spin was chosen at a k-point that splits degenerate levels, and in PBEsol unless another came close there, so a higher one may be the true one. Only its likeliest places were calculated, so a lower one may have been missed. Only the nearest neighbours are listed, so longer bonds may be left out."]}, "run_times": {"this_property": ["Our DFT code, r²SCAN single point (48 atoms, 15 k-points): 9 s on 16 vCPUs (AMD EPYC).", "Our DFT code, HSE06 single point with band energies (48 atoms, 9 k-points, bands at 1 k-point): 3.2 min on 32 vCPUs (Intel Xeon).", "Our DFT code, r²SCAN single point with band energies (48 atoms, 18 k-points, bands at 4 k-points): 28 s on 4 vCPUs (Intel Xeon 6975P-C).", "Our DFT code, r²SCAN DFPT Γ-point phonons, permittivity and Born charges with their ground state (48 atoms, 24 k-points, further k-points of its own for the field's response): 5.1 min on 16 vCPUs (AMD EPYC).", "pydefect, finite-size charge corrections, 17 runs: 2 s each on 4 vCPUs (AMD EPYC), summing to 34 s.", "Its runs, timed or not, include those on the perfect crystal, and any on an element, but not those behind its hull of competing phases."]}}